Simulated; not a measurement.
{"material": "VIr on 4H-SiC(0001)", "family": "contacts to silicon carbide", "design": {"semiconductor": "4H-SiC", "face": "(0001)", "contact": "VIr"}, "name": "VIr on 4H-SiC(0001)", "semiconductor": "4H-SiC", "semiconductor_face": "(0001)", "contact": "VIr", "contact_structure": "relaxed from COD 2310206", "contact_space_group": "Cmmm", "spin": "none, so any magnetic order is left out", "terminating_element": null, "segregated_element": null, "method": "Periodic cells of alternating semiconductor and contact, each with two interfaces and its own orientation of the contact, which takes the strain. The learned potential PET-MAD chose each cell's endings and arrangement. Our DFT code then relaxed all but the semiconductor's middle in r²SCAN (PAW, 480 eV). A barrier joins r²SCAN's Fermi level to the bulk's HSE06 band edges through the electrostatic potential in that middle, with spin–orbit coupling in the valence edge. It is the named face's, and the interface energy is the mean of that face's and the opposite one's. The interface energy is against the bulk semiconductor and the strained contact, whose strain energy is the learned potential's, at the chemical potentials given, which are in the middle of any range that is left free, and against the pure element for any added atoms. That with no reservoir has each cell at the potentials that favour it least, of those that the two crystals allow. A relaxation has settled once its forces are under 0.12 eV/Å and the next step promises under 0.03 eV, or once they are under 0.35 eV/Å and two steps have gained under 0.03 eV.", "check_against_measurements": {"summary": "This method failed its comparison with measurements on such contacts. Against 8 published barriers of cleanly laid or reacted contacts on bare 6H-SiC, it was 0.39 eV off (root mean square), and 0.18 eV too high on average. Seven more, on oxygen-covered 3C-SiC, were 0.71 eV too low. Over all 15, the difference between two contacts was 0.51 eV off, which is worse than the 0.41 eV of predicting none, and had the right sign in only 12 of 23 pairs that differ by 0.2 eV or more. Most compounds, and interface energies, are unchecked. The calculated gaps are 0.11 to 0.14 eV under the measured ones in Hara's thesis (Kyoto University). So these values are this method's, and aren't known to be a real contact's.", "properties": {}}, "notes": ["on this polar face the barrier is rough, as the potential's slope in the semiconductor's middle is followed in a straight line to the face", "every interface is clean and at 0 K; the search lets the outer 3 to 4 Å of each crystal mix, which for a reactive metal can take up most or all of the contact, as that may be only 11 Å thick", "the search is short and can miss the lowest arrangement, and the barriers have no image lowering or band bending", "the k-mesh is shifted to leave out the zone's centre, so states at a band's very edge aren't sampled; a negative barrier means that the Fermi level lies in the band, and its size is rough", "VASP supplied the band edges' small steps from the k-mesh to the true extrema, and the spin–orbit shift", "the search could add or remove outer atoms, so the element that meets the contact needn't be the one that usually ends this face"], "electron_barrier_eV": 1.42, "hole_barrier_eV": 1.72, "hse06_band_gap_eV": 3.14, "interface_energy_J_per_m2": 1.24, "interface_energy_with_no_reservoir_J_per_m2": 2.18, "values_are": "means over the cells", "cells_without_a_result": 0, "barrier_standard_error_eV": 0.21, "barrier_standard_error_is": "from these cells' scatter", "chemical_potentials_against_the_elements_eV": {"Si": -0.36, "C": -0.36, "V": -0.61, "Ir": -0.61}, "cells": [{"contact_face": "(110)", "contact_strains_percent": [4.3, -5.2], "area_angstrom2": 24.6, "formula": "C24Ir12Si28V10", "electron_barrier_eV": 1.21, "hole_barrier_eV": 1.93, "interface_energy_J_per_m2": 1.27, "rough_electron_barrier_at_the_opposite_face_eV": 1.3, "k_mesh": [6, 6, 1], "largest_force_eV_per_angstrom": 0.084, "relaxation_settled": true, "thickest_mixed_layer_angstrom": 0.4, "contact_atoms": 22, "contact_atoms_over_3.6_angstrom_from_the_semiconductors": 12, "structure_from_the_learned_potential": {"lattice_angstrom": [[0.0, 5.327, 0.0], [-4.614, -2.664, 0.0], [0.948, 0.28, 34.947]], "species": ["V", "V", "Ir", "Ir", "V", "Ir", "Ir", "Si", "Si", "Si", "C", "C", "C", "Si", "Si", "Si", "C", "C", "C", "Si", "Si", "Si", "C", "C", "C", "Si", "Si", "Si", "C", "C", "C", "Si", "Si", "Si", "C", "C", "C", "Si", "Si", "Si", "C", "C", "C", "Si", "Si", "Si", "C", "C", "C", "Si", "Si", "Si", "C", "C", "C", "Si", "Si", "Si", "V", "Si", "Ir", "Ir", "Ir", "Ir", "V", "V", "V", "V", "Ir", "Ir", "Ir", "Ir", "V", "V"], "cartesian_positions_angstrom": [[-1.821, 1.242, -13.571], [-4.229, -0.162, -13.531], [-4.051, 2.46, -13.589], [-1.914, 3.989, -13.37], [-0.424, -0.177, -11.474], [-3.057, 0.403, -11.29], [-1.167, 2.417, -11.243], [-1.822, 4.256, -9.759], [-3.108, 2.119, -9.74], [-4.319, -1.083, -9.711], [-3.075, 1.796, -7.874], [-1.551, 4.429, -7.878], [-4.589, -0.899, -7.856], [-1.535, 0.887, -7.275], [-4.611, 0.889, -7.27], [-3.065, 3.551, -7.186], [-1.539, 0.887, -5.37], [-3.072, -1.777, -5.323], [-4.615, 0.891, -5.367], [-4.617, -0.886, -4.726], [-1.533, 4.443, -4.721], [-3.075, 1.771, -4.722], [-4.614, -0.888, -2.836], [-1.538, 4.44, -2.836], [-3.076, 1.776, -2.836], [-3.076, 0.0, -2.205], [0.0, 0.0, -2.205], [-1.538, 2.664, -2.205], [-3.076, 0.0, -0.312], [0.0, 0.0, -0.312], [-1.538, 2.664, -0.312], [-4.614, -0.888, 0.312], [-1.538, 4.44, 0.312], [-3.076, 1.776, 0.312], [-4.614, -0.888, 2.199], [-1.538, 4.44, 2.199], [-3.076, 1.776, 2.199], [-1.538, 0.888, 2.83], [-3.076, -1.776, 2.83], [-4.614, 0.888, 2.83], [-1.538, 0.883, 4.724], [-3.08, -1.774, 4.725], [-4.612, 0.887, 4.725], [-4.622, -0.884, 5.345], [-1.539, 4.431, 5.342], [-3.07, 1.779, 5.348], [-1.535, 4.422, 7.234], [-0.01, 1.781, 7.238], [-3.057, 1.782, 7.243], [0.001, 5.326, 7.837], [-3.073, -0.005, 7.836], [-1.53, 2.666, 7.908], [-3.074, -0.001, 9.696], [-4.609, 2.662, 9.699], [-1.52, 2.673, 9.905], [-3.119, 1.747, 10.339], [-4.525, -0.943, 10.43], [-1.54, -0.785, 10.428], [-1.672, 2.572, 12.325], [-3.879, 1.303, 12.684], [-1.461, -0.21, 12.781], [-3.986, -1.16, 12.792], [-2.728, 2.035, 14.632], [-0.426, 3.308, 14.759], [-2.707, -0.656, 15.016], [-0.402, 0.664, 15.013], [-1.202, 2.025, 16.879], [-3.517, 0.693, 16.879], [-1.191, -0.638, 17.158], [-3.488, -1.991, 17.155], [-0.111, 2.79, 19.145], [-2.368, 1.382, 19.079], [-2.406, -1.185, 19.367], [-0.085, 0.104, 19.402]]}, "structure_relaxed_in_r2scan": {"lattice_angstrom": [[0.0, 5.327, 0.0], [-4.614, -2.664, 0.0], [0.985, 0.234, 34.888]], "species": ["V", "V", "Ir", "Ir", "V", "Ir", "Ir", "Si", "Si", "Si", "C", "C", "C", "Si", "Si", "Si", "C", "C", "C", "Si", "Si", "Si", "C", "C", "C", "Si", "Si", "Si", "C", "C", "C", "Si", "Si", "Si", "C", "C", "C", "Si", "Si", "Si", "C", "C", "C", "Si", "Si", "Si", "C", "C", "C", "Si", "Si", "Si", "C", "C", "C", "Si", "Si", "Si", "V", "Si", "Ir", "Ir", "Ir", "Ir", "V", "V", "V", "V", "Ir", "Ir", "Ir", "Ir", "V", "V"], "cartesian_positions_angstrom": [[-1.782, 1.222, -13.581], [-4.151, -0.224, -13.596], [-4.031, 2.421, -13.545], [-1.866, 3.949, -13.357], [-0.483, -0.144, -11.485], [-3.087, 0.409, -11.316], [-1.201, 2.379, -11.23], [-1.832, 4.254, -9.764], [-3.127, 2.11, -9.749], [-4.318, -1.054, -9.712], [-3.078, 1.8, -7.879], [-1.559, 4.432, -7.881], [-4.588, -0.893, -7.856], [-1.54, 0.89, -7.281], [-4.615, 0.895, -7.273], [-3.071, 3.554, -7.186], [-1.54, 0.889, -5.369], [-3.075, -1.776, -5.318], [-4.615, 0.891, -5.364], [-4.619, -0.884, -4.727], [-1.534, 4.444, -4.725], [-3.076, 1.771, -4.724], [-4.614, -0.888, -2.836], [-1.538, 4.44, -2.836], [-3.076, 1.776, -2.836], [-3.076, 0.0, -2.205], [0.0, 0.0, -2.205], [-1.538, 2.664, -2.205], [-3.076, 0.0, -0.312], [0.0, 0.0, -0.312], [-1.538, 2.664, -0.312], [-4.614, -0.888, 0.312], [-1.538, 4.44, 0.312], [-3.076, 1.776, 0.312], [-4.614, -0.888, 2.199], [-1.538, 4.44, 2.199], [-3.076, 1.776, 2.199], [-1.538, 0.888, 2.83], [-3.076, -1.776, 2.83], [-4.614, 0.888, 2.83], [-1.544, 0.884, 4.725], [-3.086, -1.773, 4.725], [-4.617, 0.89, 4.726], [-4.629, -0.884, 5.349], [-1.546, 4.431, 5.349], [-3.074, 1.781, 5.349], [-1.55, 4.427, 7.241], [-0.024, 1.782, 7.241], [-3.074, 1.784, 7.24], [-0.013, 5.327, 7.846], [-3.09, 0.0, 7.844], [-1.546, 2.667, 7.921], [-3.096, 0.008, 9.699], [-4.627, 2.663, 9.702], [-1.54, 2.676, 9.932], [-3.146, 1.747, 10.355], [-4.53, -0.951, 10.454], [-1.564, -0.763, 10.451], [-1.666, 2.614, 12.289], [-3.86, 1.322, 12.701], [-1.449, -0.206, 12.793], [-3.98, -1.14, 12.784], [-2.698, 2.072, 14.633], [-0.405, 3.328, 14.734], [-2.673, -0.641, 15.028], [-0.384, 0.702, 15.021], [-1.168, 2.04, 16.846], [-3.48, 0.706, 16.826], [-1.156, -0.634, 17.139], [-3.466, -1.978, 17.142], [-0.044, 2.735, 19.101], [-2.301, 1.324, 19.05], [-2.333, -1.244, 19.335], [-0.019, 0.067, 19.409]]}}, {"contact_face": "(010)", "contact_strains_percent": [-5.2, -6.3], "area_angstrom2": 57.4, "formula": "C63Ir40Si70V32", "electron_barrier_eV": 1.63, "hole_barrier_eV": 1.51, "interface_energy_J_per_m2": 1.2, "rough_electron_barrier_at_the_opposite_face_eV": 0.81, "k_mesh": [6, 4, 1], "largest_force_eV_per_angstrom": 0.133, "relaxation_settled": true, "thickest_mixed_layer_angstrom": 0.0, "contact_atoms": 72, "contact_atoms_over_3.6_angstrom_from_the_semiconductors": 53, "structure_from_the_learned_potential": {"lattice_angstrom": [[0.0, 5.327, 0.0], [-10.765, -2.664, 0.0], [3.049, 0.596, 41.33]], "species": ["V", "V", "V", "V", "V", "V", "V", "V", "Ir", "Ir", "Ir", "Ir", "Ir", "Ir", "Ir", "Ir", "Si", "Si", "Si", "Si", "Si", "Si", "Si", "C", "C", "C", "C", "C", "C", "C", "Si", "Si", "Si", "Si", "Si", "Si", "Si", "C", "C", "C", "C", "C", "C", "C", "Si", "Si", "Si", "Si", "Si", "Si", "Si", "C", "C", "C", "C", "C", "C", "C", "Si", "Si", "Si", "Si", "Si", "Si", "Si", "C", "C", "C", "C", "C", "C", "C", "Si", "Si", "Si", "Si", "Si", "Si", "Si", "C", "C", "C", "C", "C", "C", "C", "Si", "Si", "Si", "Si", "Si", "Si", "Si", "C", "C", "C", "C", "C", "C", "C", "Si", "Si", "Si", "Si", "Si", "Si", "Si", "C", "C", "C", "C", "C", "C", "C", "Si", "Si", "Si", "Si", "Si", "Si", "Si", "C", "C", "C", "C", "C", "C", "C", "Si", "Si", "Si", "Si", "Si", "Si", "Si", "C", "C", "C", "C", "C", "C", "C", "Si", "Si", "Si", "Si", "Si", "Si", "Si", "Ir", "Ir", "Ir", "Ir", "Ir", "Ir", "Ir", "Ir", "V", "V", "V", "V", "V", "V", "V", "V", "Ir", "Ir", "Ir", "Ir", "Ir", "Ir", "Ir", "Ir", "V", "V", "V", "V", "V", "V", "V", "V", "Ir", "Ir", "Ir", "Ir", "Ir", "Ir", "Ir", "Ir", "V", "V", "V", "V", "V", "V", "V", "V", "Ir", "Ir", "Ir", "Ir", "Ir", "Ir", "Ir", "Ir"], "cartesian_positions_angstrom": [[-4.619, 2.683, -15.848], [-4.62, 0.004, -15.737], [-7.384, 2.683, -15.701], [-1.841, 2.683, -15.697], [-1.793, 0.008, -15.673], [-7.434, 0.01, -15.675], [-10.038, 0.018, -15.602], [-9.954, 2.681, -15.602], [-5.933, 1.35, -13.942], [-3.297, 1.35, -13.948], [-3.294, 3.991, -13.9], [-5.937, -1.339, -13.895], [-8.633, -1.313, -13.642], [-0.598, 4.015, -13.64], [-0.609, 1.351, -13.637], [-8.621, 1.352, -13.64], [-4.613, 2.64, -12.364], [-2.39, 0.039, -12.273], [-6.837, 0.038, -12.268], [-7.292, 2.691, -12.249], [-1.94, 2.691, -12.249], [-9.829, 0.031, -12.174], [-10.164, 2.695, -12.174], [-4.616, 2.643, -10.448], [-6.244, 0.01, -10.44], [-2.985, 0.009, -10.443], [-7.637, 2.667, -10.375], [-1.594, 2.666, -10.374], [-9.324, 0.008, -10.346], [-10.672, 2.671, -10.347], [-4.614, -0.878, -9.896], [-6.14, 1.766, -9.754], [-3.091, 1.765, -9.754], [-7.739, -0.891, -9.747], [-1.491, 4.436, -9.749], [-9.184, 1.769, -9.708], [-0.046, 1.769, -9.708], [-4.614, -0.883, -7.962], [-6.142, 1.768, -7.879], [-3.086, 1.768, -7.88], [-7.705, -0.888, -7.873], [-1.523, 4.44, -7.874], [-9.208, 1.773, -7.843], [-0.02, 1.773, -7.843], [-3.082, 3.553, -7.267], [-6.145, 3.553, -7.267], [-4.613, 0.876, -7.251], [-7.677, 0.884, -7.222], [-10.76, 0.888, -7.218], [-1.55, 0.884, -7.221], [-9.233, -1.776, -7.218], [-1.543, 0.887, -5.342], [-9.228, -1.775, -5.34], [-10.764, 0.889, -5.34], [-6.146, 3.553, -5.37], [-7.684, 0.887, -5.342], [-3.081, 3.553, -5.369], [-4.614, 0.88, -5.36], [-10.767, -0.889, -4.715], [-7.684, -0.89, -4.72], [-9.225, 1.775, -4.715], [-4.614, -0.89, -4.724], [-6.147, 1.777, -4.724], [-1.543, 4.437, -4.72], [-3.081, 1.777, -4.725], [-10.765, -0.888, -2.836], [-7.69, -0.888, -2.836], [-9.227, 1.776, -2.836], [-4.614, -0.888, -2.836], [-6.152, 1.776, -2.836], [-1.538, 4.44, -2.836], [-3.076, 1.776, -2.836], [-9.227, 0.0, -2.205], [-6.152, 0.0, -2.205], [-7.69, 2.664, -2.205], [-3.076, 0.0, -2.205], [-4.614, 2.664, -2.205], [0.0, 0.0, -2.205], [-1.538, 2.664, -2.205], [-9.227, 0.0, -0.312], [-6.152, 0.0, -0.312], [-7.69, 2.664, -0.312], [-3.076, 0.0, -0.312], [-4.614, 2.664, -0.312], [0.0, 0.0, -0.312], [-1.538, 2.664, -0.312], [-10.765, -0.888, 0.312], [-7.69, -0.888, 0.312], [-9.227, 1.776, 0.312], [-4.614, -0.888, 0.312], [-6.152, 1.776, 0.312], [-1.538, 4.44, 0.312], [-3.076, 1.776, 0.312], [-10.765, -0.888, 2.199], [-7.69, -0.888, 2.199], [-9.227, 1.776, 2.199], [-4.614, -0.888, 2.199], [-6.152, 1.776, 2.199], [-1.538, 4.44, 2.199], [-3.076, 1.776, 2.199], [-1.538, 0.888, 2.83], [-9.227, -1.776, 2.83], [-10.765, 0.888, 2.83], [-6.152, 3.552, 2.83], [-7.69, 0.888, 2.83], [-3.076, 3.552, 2.83], [-4.614, 0.888, 2.83], [-1.537, 0.888, 4.724], [-9.227, -1.774, 4.723], [-10.766, 0.889, 4.726], [-6.15, 3.554, 4.724], [-7.69, 0.89, 4.724], [-3.074, 3.553, 4.727], [-4.612, 0.89, 4.723], [-10.765, -0.888, 5.352], [-7.688, -0.886, 5.349], [-9.228, 1.779, 5.35], [-4.612, -0.885, 5.351], [-6.151, 1.777, 5.349], [-1.537, 4.442, 5.355], [-3.074, 1.775, 5.352], [-1.537, 4.443, 7.246], [-3.072, 1.773, 7.24], [-4.61, -0.883, 7.24], [-6.15, 1.779, 7.235], [-10.767, -0.89, 7.24], [-9.23, 1.781, 7.238], [-7.69, -0.884, 7.235], [-1.538, 2.666, 7.873], [-4.609, 2.667, 7.864], [-9.232, 0.004, 7.865], [-3.074, 0.0, 7.884], [-10.766, 2.664, 7.883], [-7.689, 2.667, 7.865], [-6.151, 0.002, 7.868], [-1.54, 2.665, 9.758], [-4.603, 2.669, 9.747], [-9.241, 0.006, 9.75], [-7.684, 2.668, 9.759], [-6.159, 0.004, 9.766], [-3.077, 0.006, 9.797], [-10.765, -2.659, 9.794], [-3.071, 1.792, 10.429], [-0.006, 1.791, 10.426], [-6.14, 1.784, 10.401], [-1.538, 4.411, 10.46], [-7.702, -0.884, 10.404], [-4.615, -0.904, 10.435], [-9.224, 1.763, 10.433], [-2.905, -0.744, 12.572], [-0.22, 4.582, 12.578], [-5.568, -0.746, 12.644], [-8.33, 1.914, 12.665], [-8.2, -0.749, 12.738], [-2.975, 1.917, 12.82], [-0.144, 1.917, 12.814], [-5.699, 1.916, 12.746], [-1.558, 3.344, 14.373], [-1.556, 0.568, 14.387], [-4.383, 3.322, 14.474], [-4.38, 0.589, 14.491], [-9.509, 0.651, 14.493], [-9.512, -2.072, 14.507], [-6.963, 3.287, 14.558], [-6.954, 0.617, 14.561], [-8.3, 1.941, 16.441], [-2.903, -0.723, 16.264], [-8.31, -0.721, 16.428], [-2.903, 1.943, 16.199], [-0.229, 4.604, 16.271], [-5.592, -0.722, 16.422], [-0.231, 1.942, 16.207], [-5.584, 1.944, 16.402], [-1.577, 0.619, 18.173], [-6.928, 0.613, 18.183], [-1.576, 3.27, 18.174], [-6.931, 3.276, 18.183], [-9.824, -2.045, 18.169], [-4.077, 0.618, 18.172], [-9.823, 0.607, 18.172], [-4.078, 3.271, 18.174], [-0.225, 4.606, 20.116], [-5.589, -0.721, 19.958], [-0.224, 1.942, 20.115], [-5.591, 1.943, 19.959], [-2.908, -0.722, 20.128], [-8.305, -0.72, 19.941], [-2.908, 1.942, 20.127], [-8.308, 1.943, 19.938], [-4.386, 0.613, 21.897], [-9.517, 0.612, 21.896], [-4.381, 3.275, 21.903], [-9.511, -2.05, 21.891], [-1.551, 0.613, 21.947], [-6.964, 0.613, 21.85], [-1.551, 3.274, 21.956], [-6.956, 3.277, 21.85], [-2.937, -0.717, 23.725], [-8.272, -0.723, 23.787], [-2.936, 1.936, 23.732], [-8.272, 1.945, 23.784], [-5.627, -0.719, 23.782], [-0.194, 1.935, 23.746], [-5.626, 1.941, 23.784], [-0.194, 4.611, 23.739]]}, "structure_relaxed_in_r2scan": {"lattice_angstrom": [[0.0, 5.327, 0.0], [-10.765, -2.664, 0.0], [3.056, 0.773, 41.428]], "species": ["V", "V", "V", "V", "V", "V", "V", "V", "Ir", "Ir", "Ir", "Ir", "Ir", "Ir", "Ir", "Ir", "Si", "Si", "Si", "Si", "Si", "Si", "Si", "C", "C", "C", "C", "C", "C", "C", "Si", "Si", "Si", "Si", "Si", "Si", "Si", "C", "C", "C", "C", "C", "C", "C", "Si", "Si", "Si", "Si", "Si", "Si", "Si", "C", "C", "C", "C", "C", "C", "C", "Si", "Si", "Si", "Si", "Si", "Si", "Si", "C", "C", "C", "C", "C", "C", "C", "Si", "Si", "Si", "Si", "Si", "Si", "Si", "C", "C", "C", "C", "C", "C", "C", "Si", "Si", "Si", "Si", "Si", "Si", "Si", "C", "C", "C", "C", "C", "C", "C", "Si", "Si", "Si", "Si", "Si", "Si", "Si", "C", "C", "C", "C", "C", "C", "C", "Si", "Si", "Si", "Si", "Si", "Si", "Si", "C", "C", "C", "C", "C", "C", "C", "Si", "Si", "Si", "Si", "Si", "Si", "Si", "C", "C", "C", "C", "C", "C", "C", "Si", "Si", "Si", "Si", "Si", "Si", "Si", "Ir", "Ir", "Ir", "Ir", "Ir", "Ir", "Ir", "Ir", "V", "V", "V", "V", "V", "V", "V", "V", "Ir", "Ir", "Ir", "Ir", "Ir", "Ir", "Ir", "Ir", "V", "V", "V", "V", "V", "V", "V", "V", "Ir", "Ir", "Ir", "Ir", "Ir", "Ir", "Ir", "Ir", "V", "V", "V", "V", "V", "V", "V", "V", "Ir", "Ir", "Ir", "Ir", "Ir", "Ir", "Ir", "Ir"], "cartesian_positions_angstrom": [[-4.629, 2.679, -15.879], [-4.632, -0.021, -15.788], [-7.296, 2.637, -15.807], [-1.932, 2.636, -15.805], [-1.871, -0.032, -15.799], [-7.352, -0.028, -15.796], [-10.009, -0.02, -15.787], [-9.952, 2.644, -15.785], [-5.942, 1.317, -14.083], [-3.288, 1.312, -14.097], [-3.243, 3.944, -13.802], [-5.983, -1.379, -13.804], [-8.671, -1.368, -14.06], [-0.553, 3.959, -14.073], [-0.605, 1.301, -13.553], [-8.625, 1.302, -13.55], [-4.613, 2.58, -12.401], [-2.561, 0.165, -12.249], [-6.669, 0.16, -12.245], [-7.456, 2.817, -12.276], [-1.765, 2.822, -12.277], [-9.628, -0.236, -12.21], [-10.368, 2.426, -12.213], [-4.618, 2.645, -10.47], [-6.224, 0.033, -10.415], [-3.006, 0.035, -10.416], [-7.655, 2.683, -10.386], [-1.574, 2.687, -10.387], [-9.29, -0.047, -10.352], [-10.697, 2.62, -10.352], [-4.614, -0.879, -9.892], [-6.143, 1.792, -9.764], [-3.087, 1.796, -9.769], [-7.718, -0.896, -9.732], [-1.507, 4.435, -9.738], [-9.188, 1.745, -9.735], [-0.039, 1.75, -9.739], [-4.608, -0.878, -7.957], [-6.144, 1.787, -7.881], [-3.083, 1.778, -7.885], [-7.693, -0.884, -7.859], [-1.538, 4.443, -7.864], [-9.21, 1.769, -7.856], [-0.02, 1.767, -7.861], [-3.088, 3.554, -7.263], [-6.136, 3.562, -7.26], [-4.615, 0.884, -7.262], [-7.676, 0.892, -7.227], [-10.766, 0.886, -7.235], [-1.55, 0.889, -7.228], [-9.23, -1.776, -7.23], [-1.541, 0.885, -5.343], [-9.227, -1.78, -5.344], [-10.767, 0.884, -5.348], [-6.143, 3.559, -5.364], [-7.685, 0.889, -5.341], [-3.082, 3.553, -5.368], [-4.612, 0.889, -5.362], [-10.766, -0.891, -4.717], [-7.684, -0.89, -4.721], [-9.229, 1.772, -4.717], [-4.61, -0.884, -4.724], [-6.147, 1.782, -4.725], [-1.545, 4.435, -4.722], [-3.076, 1.779, -4.724], [-10.765, -0.888, -2.836], [-7.69, -0.888, -2.836], [-9.227, 1.776, -2.836], [-4.614, -0.888, -2.836], [-6.152, 1.776, -2.836], [-1.538, 4.44, -2.836], [-3.076, 1.776, -2.836], [-9.227, 0.0, -2.205], [-6.152, 0.0, -2.205], [-7.69, 2.664, -2.205], [-3.076, 0.0, -2.205], [-4.614, 2.664, -2.205], [0.0, 0.0, -2.205], [-1.538, 2.664, -2.205], [-9.227, 0.0, -0.312], [-6.152, 0.0, -0.312], [-7.69, 2.664, -0.312], [-3.076, 0.0, -0.312], [-4.614, 2.664, -0.312], [0.0, 0.0, -0.312], [-1.538, 2.664, -0.312], [-10.765, -0.888, 0.312], [-7.69, -0.888, 0.312], [-9.227, 1.776, 0.312], [-4.614, -0.888, 0.312], [-6.152, 1.776, 0.312], [-1.538, 4.44, 0.312], [-3.076, 1.776, 0.312], [-10.765, -0.888, 2.199], [-7.69, -0.888, 2.199], [-9.227, 1.776, 2.199], [-4.614, -0.888, 2.199], [-6.152, 1.776, 2.199], [-1.538, 4.44, 2.199], [-3.076, 1.776, 2.199], [-1.538, 0.888, 2.83], [-9.227, -1.776, 2.83], [-10.765, 0.888, 2.83], [-6.152, 3.552, 2.83], [-7.69, 0.888, 2.83], [-3.076, 3.552, 2.83], [-4.614, 0.888, 2.83], [-1.536, 0.889, 4.719], [-9.223, -1.774, 4.718], [-10.763, 0.887, 4.723], [-6.151, 3.551, 4.724], [-7.691, 0.889, 4.722], [-3.075, 3.552, 4.723], [-4.616, 0.889, 4.719], [-10.761, -0.892, 5.347], [-7.687, -0.887, 5.35], [-9.227, 1.78, 5.349], [-4.613, -0.885, 5.349], [-6.154, 1.774, 5.35], [-1.536, 4.441, 5.35], [-3.077, 1.773, 5.347], [-1.538, 4.431, 7.237], [-3.079, 1.765, 7.228], [-4.613, -0.894, 7.236], [-6.154, 1.767, 7.236], [-10.762, -0.896, 7.228], [-9.228, 1.769, 7.236], [-7.686, -0.899, 7.236], [-1.538, 2.651, 7.857], [-4.614, 2.655, 7.863], [-9.227, -0.008, 7.863], [-3.074, -0.008, 7.873], [-10.767, 2.657, 7.872], [-7.691, 2.655, 7.876], [-6.152, -0.008, 7.876], [-1.539, 2.664, 9.727], [-4.604, 2.669, 9.738], [-9.24, 0.008, 9.74], [-7.681, 2.676, 9.779], [-6.164, 0.012, 9.784], [-3.078, 0.01, 9.789], [-10.762, -2.651, 9.787], [-3.069, 1.804, 10.411], [-0.009, 1.806, 10.415], [-6.134, 1.796, 10.417], [-1.536, 4.404, 10.418], [-7.713, -0.871, 10.419], [-4.609, -0.908, 10.407], [-9.232, 1.76, 10.41], [-2.894, -0.611, 12.525], [-0.225, 4.713, 12.537], [-5.557, -0.605, 12.616], [-8.326, 2.054, 12.633], [-8.192, -0.623, 12.746], [-2.95, 2.022, 12.766], [-0.164, 2.026, 12.772], [-5.685, 2.036, 12.747], [-1.572, 3.47, 14.337], [-1.568, 0.701, 14.401], [-4.299, 3.464, 14.405], [-4.313, 0.718, 14.46], [-9.586, 0.799, 14.407], [-9.564, -1.941, 14.454], [-6.911, 3.437, 14.511], [-6.947, 0.771, 14.518], [-8.293, 2.084, 16.34], [-2.9, -0.582, 16.256], [-8.296, -0.577, 16.325], [-2.901, 2.09, 16.221], [-0.217, 4.746, 16.244], [-5.589, -0.579, 16.35], [-0.216, 2.09, 16.201], [-5.585, 2.089, 16.336], [-1.546, 0.762, 18.126], [-6.946, 0.754, 18.158], [-1.549, 3.407, 18.13], [-6.957, 3.416, 18.156], [-9.735, -1.903, 18.137], [-4.142, 0.762, 18.143], [-9.731, 0.745, 18.138], [-4.151, 3.408, 18.148], [-0.216, 4.748, 20.043], [-5.588, -0.581, 19.978], [-0.212, 2.085, 20.044], [-5.591, 2.086, 19.975], [-2.899, -0.579, 20.047], [-8.292, -0.58, 19.982], [-2.901, 2.085, 20.044], [-8.295, 2.083, 19.988], [-4.301, 0.759, 21.87], [-9.585, 0.756, 21.896], [-4.302, 3.419, 21.884], [-9.583, -1.906, 21.884], [-1.548, 0.748, 21.893], [-6.94, 0.75, 21.862], [-1.551, 3.418, 21.91], [-6.946, 3.414, 21.863], [-2.914, -0.572, 23.737], [-8.28, -0.583, 23.796], [-2.905, 2.086, 23.728], [-8.279, 2.082, 23.742], [-5.6, -0.58, 23.736], [-0.21, 2.086, 23.747], [-5.598, 2.081, 23.787], [-0.2, 4.755, 23.759]]}}], "notes_on_the_results": {"notes": ["the search could add or remove atoms at the chemical potentials given, as if from a reservoir, and the interface energy includes what that gained; had the two crystals been their only source, with pure elements left over, the same cells would give 2.18 J/m², or less if those elements reacted in turn"]}, "run_times": ["structure search with the learned potential PET-MAD, 3 runs (74 to 205 atoms): 364 to 1,252 s each on 16 vCPUs (AMD EPYC).", "r²SCAN relaxation in our DFT code, 2 runs (74 to 205 atoms): 107 to 1,013 s each on 16 vCPUs (AMD EPYC).", "r²SCAN single point in our DFT code (74 atoms): 154 s on 16 vCPUs (AMD EPYC).", "r²SCAN single point in our DFT code (205 atoms): 491 s on 16 vCPUs (AMD EPYC)."]}